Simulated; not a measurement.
{"fragment": "NH3", "formula": "H3N", "face": "HfN(100)", "about": "Part of a network of reactions for the thermal atomic layer deposition of HfN on itself. The slab was cut from the crystal at rev-vdW-DF2's lattice (a = 4.529 Å), and is 6.9 Å thick, with its lowest 50% of atoms held and Hf and N outermost. In rev-vdW-DF2 it had the lowest surface energy of 6 endings with the film's own formula, of 6 low-index faces that aren't polar, each in its smallest cell. In rev-vdW-DF2's tests of this slab with Cl, CO and an adatom, a finer k-mesh than the energies' moved an energy of adsorption by up to 0.02 eV (1.1%), a wider cell (where the site was the same) by 0.01 eV (0.6%), and more held layers by 0.07 eV (3.0%), where the percentages are of those energies' mean size. Its low work function can bring the program's warning of density in the vacuum, but 7.5 Å more vacuum moved the energies of NH₃, NH₂ and Br by at most 0.001 eV (0.1% of their binding). Vibrations are taken on a rigid slab, so by the reduced mass the stretch of a bond to one of its N, other than H's, can be a quarter or more too low.", "method": "Plane-wave PAW DFT. rev-vdW-DF2 made the structures and vibrations, from starts that learned potentials proposed, and r²SCAN+rVV10, optB88-vdW and RPBE are single points on those structures. optB88-vdW is close kin to rev-vdW-DF2, so their agreement shows little, and RPBE has no dispersion, so it binds large fragments too weakly. A star marks what is adsorbed. Each fragment is alone in its cell on a clean face, where a film that grows is crowded and rough. Energies are electronic, with no zero-point energy unless they say so. The slab is Hf40N40, with its lowest 40 atoms held, in a cell of 1.03 nm² by 22.5 Å, with a dipole correction. Its k-mesh is 2×2 shifted for structures and 3×3 for energies, which are extrapolated from a Gaussian smearing of 0.2 eV. Each energy had a search for lower electronic states. rev-vdW-DF2's also tested for a magnet, and the other methods have spin only where it found one. Free molecules and solids were relaxed in rev-vdW-DF2 too, in cells and meshes of their own, and each method has one cutoff for them and the slab. Atoms count as bonded within 1.22 times the sum of their covalent radii plus 0.1 Å, and hollows of different stacking aren't told apart. Wavenumbers are with the slab held still, so by the reduced mass the stretch of a bond to one of its atoms is too low, by up to about half where that atom is much the lighter.", "search": "The learned potential PET-MAD relaxed 32 starts, which were made by docking it at random sites. It then tried 16 changes to the lowest. Another learned potential relaxed 96 more starts. DFT relaxed 1 of the proposed structures.", "known_errors": ["Against 9 binding energies of H, O and small molecules on Ru, Rh and Ir, derived from measurements, the mean absolute error was 0.33 eV (29% of the mean size) in rev-vdW-DF2, 0.49 (43%) in r²SCAN+rVV10, 0.33 (29%) in optB88-vdW and 0.29 (25%) in RPBE. In rev-vdW-DF2, all of them were too strong. RPBE's error is mostly that of NH₃ and two alkanes, which it binds too weakly or not at all. In rev-vdW-DF2, 7 differences between them of over 0.2 eV (0.61 on average) were 25% off, and 100% had the right sign. So rev-vdW-DF2 missed our pass mark (0.2 eV and 25%, with differences under 50% off and 85% right in sign). Trends between faces are barely tested. No measured case had a halogen, a precursor or a large ligand, or was on Mo or a compound.", "A random 75 early fragments were searched again, about three times as hard and from another seed. In rev-vdW-DF2 that found a state over 0.1 eV lower (3% of a mean formation energy) in 6 of them, by at most 0.8 eV. The larger ones among them had had about 50 to 65 starts on PET-MAD, where later ones have 112."], "adsorption_energy_eV": {"reaction": "NH3(g) → NH3*", "rev-vdW-DF2": -1.07, "r²SCAN+rVV10": -1.17, "optB88-vdW": -1.11, "RPBE": -0.59, "range": "0.58 eV, 59% of their mean size (0.10 eV without RPBE)", "signs": "agree"}, "desorption": {"about": "Whole, by detailed balance with an ideal gas, assuming that every collision sticks with no barrier, on 15 sites a nm². It may react sooner. The adsorbate's atoms vibrate harmonically on a rigid slab, with imaginary modes and those under 50 cm⁻¹ raised to that, which understates the entropy of what is loosely bound.", "°C": [200, 300, 400], "rev-vdW-DF2_zero_point_change_on_adsorbing_eV": 0.08, "free_energy_of_adsorption_at_10_Pa_eV": {"rev-vdW-DF2": [0.02, 0.23, 0.44], "r²SCAN+rVV10": [-0.08, 0.13, 0.33], "optB88-vdW": [-0.02, 0.19, 0.4], "RPBE": [0.5, 0.71, 0.92]}, "log10_rate_constant_per_s": {"rev-vdW-DF2": [4.5, 6.3, 7.5], "r²SCAN+rVV10": [3.4, 5.4, 6.7], "optB88-vdW": [4.1, 5.9, 7.2], "RPBE": [9.6, 10.5, 11.1], "range": [6.2, 5.1, 4.4], "range_without_RPBE": [1.1, 0.9, 0.8]}}, "in_rev-vdW-DF2": {"bonded": "N to 1 Hf", "bonds_to_the_slab_Å": {"N1–Hf(s)": [2.39]}, "own_bonds_Å": {"N1–H2": 1.03, "N1–H3": 1.03, "N1–H4": 1.03}, "bader_charge_e": -0.03, "bader_charges_e": {"N1": -1.09, "H2": 0.35, "H3": 0.35, "H4": 0.36}, "work_function_eV": {"clean": 2.87, "with_it": 2.56}, "d_band_centre_of_the_bonded_atoms_when_clean_eV": 1.44, "largest_move_of_a_slab_atom_Å": 0.07, "wavenumbers_cm-1": "27 95 111 303 512 513 1154 1577 1582 3280 3391 3399", "structure_Å": "N1 0.00 0.00 2.32; H2 0.77 0.56 2.72; H3 0.06 -0.94 2.72; H4 -0.88 0.42 2.64; Hf(s) 0.06 -0.03 -0.07"}, "run_times": ["a search for a fragment's poses with the learned potential PET-MAD (84 atoms): 91 s on 16 vCPUs (AMD EPYC).", "relaxations with a learned potential, and not DFT (84 atoms): 8 s on one shared H100.", "rev-vdW-DF2 relaxation of a slab, 2 runs (80 to 84 atoms): 41 to 239 s each on 16 vCPUs (AMD EPYC).", "rev-vdW-DF2 single point on a slab, with a search for lower electronic states, 3 runs (80 to 84 atoms): 29 to 503 s each on 16 vCPUs (AMD EPYC).", "r²SCAN+rVV10 single point on a slab, with a search for lower electronic states, 2 runs (80 to 84 atoms): 382 to 399 s each on 16 vCPUs (Intel Xeon).", "optB88-vdW single point on a slab, with a search for lower electronic states, 2 runs (80 to 84 atoms): 111 to 164 s each on 16 vCPUs (Intel Xeon).", "RPBE single point on a slab, with a search for lower electronic states, 2 runs (80 to 84 atoms): 51 to 90 s each on 16 vCPUs (AMD EPYC).", "rev-vdW-DF2 force constants of an adsorbate by finite differences in the DFT code (84 atoms): 761 s on 16 vCPUs (Intel Xeon)."]}